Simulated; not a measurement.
{"formula": "Zr2AlSn", "space_group": "P2_1/m", "property": "relaxed structure and formation energy", "method": {"name": "r²SCAN", "program": "dft", "known_error": "On alloys and other crystals with few anions or none in our tests, it missed measured formation enthalpies by 0.05 eV per atom and volumes by 1.5% on average. Its competing phases and elements may have used any of our builds. Put on one zero, their energies agreed within 0.13 meV per atom in nine of ten, but about one magnetic run in fifty ended in another state."}, "notes": ["The values with spin–orbit coupling rest on a further run, with no atom moved. All the others leave it out.", "The hull is built from a list of measured and predicted phases of these elements, in the same method. Most of those were relaxed by a learned potential and then loosely by DFT, which in a few left the potential's cell as it was.", "In our tests the cohesive energies of 22 transition metals missed by 0.4 eV per atom on average, and a compound carries its elements' errors in proportion.", "The states at the Fermi level are averaged over about 0.1 eV.", "A label such as Zr1 counts that element's sites, in the structure's order.", "The formation energy is relative to ω-Zr (lower in r²SCAN than its usual form), fcc Al and grey Sn.", "Our list of phases has no other structure of this formula, so none was compared.", "r²SCAN puts grey tin, the reference for Sn, about 0.1 eV per atom too far below white tin, the metal (against the real difference in Mehl et al., arXiv:2010.07168). So a metal's formation energy can be about 0.1 eV too high for each Sn atom, as our fit to measured intermetallics also finds, with a wide scatter. That changes its energy above the hull only where elemental Sn is a competing phase."], "structure": {"cell": {"a": 5.676, "b": 4.045, "c": 7.973, "beta": 110.61}, "sites": [["Zr", "2e", 0.2304, 0.25, 0.4339], ["Zr", "2e", 0.6981, 0.25, 0.9226], ["Al", "2e", 0.6228, 0.25, 0.2936], ["Sn", "2e", 0.1177, 0.25, 0.7906]], "relaxed_in": "r²SCAN", "before_relaxation": {"source": "a guess, made by putting other elements into a known structure and scaling its cell", "space_group": "P2_1/m", "cell": {"a": 5.678, "b": 4.009, "c": 8.053, "beta": 110.31}, "sites": [["Zr", "2e", 0.2057, 0.25, 0.4245], ["Zr", "2e", 0.7227, 0.25, 0.9313], ["Al", "2e", 0.6204, 0.25, 0.2909], ["Sn", "2e", 0.1338, 0.25, 0.7923]]}}, "values": {"formation_energy_eV_per_atom": -0.554, "energy_above_hull_meV_per_atom": 89, "cohesive_energy_eV_per_atom": 5.11, "band_gap_eV": 0.0, "states_at_fermi_level_per_eV_per_atom": 0.46, "unenhanced_sommerfeld_coefficient_mJ_per_K2_per_mol_of_atoms": 1.09, "density_g_per_cm3": 6.36, "volume_Å3_per_atom": 21.42, "magnetic_order": "none", "formation_energy_with_spin_orbit_eV_per_atom": -0.556, "band_gap_with_spin_orbit_eV": 0.0, "states_at_fermi_level_with_spin_orbit_per_eV_per_atom": 0.46, "dimensions_of_bonding": 3, "is_polar": false, "nearest_neighbours_Å": {"Al–Sn": 2.72, "Zr–Al": 2.82}, "neighbours": {"Zr1": "4 Al (1 at 2.82, 2 at 2.87 and 1 at 3.23 Å), 3 Sn (2 at 2.95 and 1 at 3.13 Å) and 6 Zr (2 at 3.51, 2 at 3.63 and 2 at 3.74 Å)", "Zr2": "3 Al (2 at 2.86 and 1 at 3.13 Å), 4 Sn (1 at 2.92, 2 at 2.96 and 1 at 3.09 Å) and 7 Zr at 3.55 to 3.87 Å", "Al": "2 Sn at 2.72 Å and 7 Zr at 2.82 to 3.23 Å", "Sn": "2 Al at 2.72 Å and 7 Zr at 2.92 to 3.13 Å"}, "lowest_mixture_of_other_formulas": [{"formula": "Zr5AlSn3", "space_group": "P6_3/mcm", "share_of_atoms": 0.75, "formation_energy_eV_per_atom": -0.656, "structure_is_from": "the Materials Project"}, {"formula": "ZrAl2", "space_group": "P6_3/mmc", "share_of_atoms": 0.25, "formation_energy_eV_per_atom": -0.607, "structure_is_from": "the Materials Project"}], "energy_above_that_mixture_meV_per_atom": 89}, "notes_on_the_results": {"notes": ["DFT reaches this structure both by itself and after a learned potential has taken the relaxation's first steps. No distortion of lower symmetry was looked for, except any that an order of spins or orbitals brings, so the crystal may be unstable against one.", "No lower state came from starting with parallel spins."]}, "run_times": {"relaxation_and_ground_state": ["The learned potential PET-MAD, first guess at the structure, which DFT may not use (8 atoms): 13 s on 4 vCPUs (AMD EPYC).", "r²SCAN single point, 5 runs (8 atoms): from 8 s (200 k-points, light settings) to 16 s (200 k-points, spin-polarised, light settings) on 4 vCPUs (AMD EPYC), summing to 63 s.", "r²SCAN single point (8 atoms, 560 k-points): 8 s on 16 vCPUs (AMD EPYC).", "r²SCAN relaxation (8 atoms, 240 k-points, 6 steps): 10 s on 16 vCPUs (AMD EPYC).", "r²SCAN relaxation (8 atoms, 96 k-points, 6 steps): 18 s on 4 vCPUs (AMD EPYC).", "r²SCAN single point with band energies (8 atoms, 270 k-points, bands at 344 k-points): 11 s on 16 vCPUs (AMD EPYC).", "r²SCAN single point with density of states (8 atoms, 120 k-points, 960-point k-mesh for the density of states): 9 s on 16 vCPUs (AMD EPYC).", "r²SCAN+SOC single point with density of states (8 atoms, 120 k-points, 960-point k-mesh for the density of states): 28 s on 16 vCPUs (AMD EPYC).", "Together these used 24 vCPU-minutes."]}}